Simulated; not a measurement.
{"formula": "LaNi2P2", "space_group": "I4/mmm", "property": "surface energy and work function", "of": {"face": "(0 0 1)", "termination": "half a plane of La, with P at 1.52 Å beneath it as cut"}, "method": {"name": "r²SCAN on a slab", "program": "dft", "known_error": "In our r²SCAN tests, work functions were 0.2 eV too low on average and up to 0.7 (37 faces of 16 crystals), and five elements' mean surface energies within 21% of measurement; compounds' are untested."}, "notes": ["The slab has no spin, so any moment that Ni would take up at the face is left out.", "The surface stress is rough: in our test on one face of a metal, it went from 0.8 to 1.9 N/m with the mesh and the thickness.", "The cut leaves half of one plane on each side, and a face that ends in a whole plane can have very different values.", "The cut breaks 26.3 La–Ni (3.28 Å), 26.3 La–P (3.15 Å) and 6.6 La–La (3.90 Å) bonds per nm², for the two new faces together.", "The slab is bare and stoichiometric. A learned potential (PET-OMat) chose its cut and starting positions, from which r²SCAN relaxed it. A reconstruction may have been missed, and no other thickness was tried."], "caution": "The crystal's structure or ground state is in some doubt; see the notes after the results.", "structure": {"cell": {"a": 3.902, "c": 10.529}, "sites": [["La", "2a", 0, 0, 0], ["Ni", "4d", 0, 0.5, 0.25], ["P", "4e", 0, 0, 0.3559]], "relaxed_in": "r²SCAN", "starting_structure": "a measured one from the Crystallography Open Database", "slab": {"atoms": 30, "thickness_A": 15.8, "surface_cell": {"a": 3.9, "b": 7.8, "gamma": 90.0}}}, "values": {"surface_energy_J_per_m2": 1.21, "work_function_eV": 1.86, "tensile_surface_stress_averaged_over_directions_N_per_m": 1.3, "outer_atoms_move_out_from_slab_middle_A": {"La": -0.36}}, "ground_state": {"method": "r²SCAN", "program": "dft", "energy_above_hull_meV_per_atom": 14, "magnetic_order": "none"}, "notes_on_the_results": {"notes": ["Another cut of this face gives 1.3 J/m², as the mean of its two sides.", "The remaining notes are on the crystal's structure and ground state.", "Its cell's c ends 9% longer than in the measured structure from which it began, which is beyond the usual error."]}, "run_times": {"this_property": ["The learned potential PET-OMat, first guess at the structure, which DFT may not use (5 atoms): 9 s on 4 vCPUs (AMD EPYC).", "The learned potential PET-OMat, screening and relaxations of candidate slabs, 3 runs (at most 112 atoms): from 39 s (1 face) to 2.4 min (12 faces) on 16 vCPUs (AMD EPYC), summing to 3.7 min.", "r²SCAN relaxation in a fixed cell, 4 runs (cell with vacuum): from 35 s (20 atoms, 100 k-points, 6 steps) to 1.7 min (30 atoms, 50 k-points, 5 steps) on 16 vCPUs (AMD EPYC), summing to 4.7 min.", "r²SCAN single point, 5 runs: from 35 s (20 atoms, 196 k-points, cell with vacuum) to 70 s (30 atoms, 98 k-points, cell with vacuum) on 16 vCPUs (AMD EPYC), summing to 3.9 min.", "r²SCAN single point, 2 runs (5 atoms): 61 s (3,528 k-points) and 73 s (2,450 k-points) on 4 vCPUs (AMD EPYC).", "Together these used 3.4 vCPU-hours.", "These runs were for 4 cuts of its faces together."]}}